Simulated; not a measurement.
{"formula": "CuScZrSe4", "space_group": "Imma", "property": "plasma frequency and Fermi velocity", "method": {"name": "r²SCAN", "program": "The DFT code and BoltzTraP2 26.3.1", "known_error": "In our tests on 28 metals, its plasma frequencies missed the measured ones by 13% in the median and were mostly too high, most of all in the magnets Fe and FeSn, at 1.7 and 2.6 times the measured."}, "notes": ["The remaining notes are on the crystal's structure and ground state.", "r²SCAN puts Cu's and Ag's filled d levels too high, so such a compound's gap is typically 0.6 to 1.1 eV too narrow, and can close."], "caution": "Some of these results are doubtful; see the notes after them.", "structure": {"cell": {"a": 7.717, "b": 7.732, "c": 10.929}, "sites": [["Cu", "4e", 0, 0.25, 0.6205], ["Sc", "4a", 0, 0, 0], ["Zr", "4c", 0.25, 0.25, 0.25], ["Se", "8h", 0, 0.0046, 0.2488], ["Se", "8i", 0.2437, 0.25, 0.0044]], "relaxed_in": "r²SCAN", "starting_structure": "a calculated one from the Alexandria database"}, "values": {"plasma_frequency_eV": null, "rms_fermi_velocity_1e5_m_per_s": null, "resistivity_times_mean_free_path_1e-16_ohm_m2": null}, "ground_state": {"method": "r²SCAN", "program": "dft", "energy_above_hull_meV_per_atom": 0, "magnetic_order": "none"}, "notes_on_the_results": {"notes": ["BoltzTraP2 interpolated the bands from 5373 irreducible k-points. The sums over the Fermi surface are at 300 K, without spin–orbit coupling. The plasma frequency is Drude's, unscreened. All electrons are taken to have one mean free path λ, which isn't calculated. Correlations that make electrons heavier are left out. The figures below failed a check, so they are only a guide, and aren't given as values.", "The plasma frequency is 0.27 eV along b, 0.25 along c and 0.23 along a, with a root mean square of 0.25. The root-mean-square velocity is 2.22 × 10⁵ m/s. On their own k-mesh, these sums have 0.011 states per eV and atom at the Fermi level.", "The resistivity times λ is 1700 × 10⁻¹⁶ Ω m² along b, 1800 along c and 2100 along a, with a harmonic mean of 1900. A product of over 999 isn't given as a value, since it is only rough, and the k-mesh's noise can make it far too low.", "With under 0.02 states per eV and atom at the Fermi level the sums are unsure, since the k-meshes may miss or misjudge such small pockets of carriers. The valence and conduction bands overlap by next to nothing, if at all, so the number of carriers depends strongly on the temperature."]}, "run_times": {"this_property": ["r²SCAN single point with band energies, 16 runs (14 atoms, 5×5×5 k-mesh): from 7 s (bands at 46 k-points) to 1.9 min (bands at 1,075 k-points) on 16 vCPUs (AMD EPYC), summing to 15 min.", "BoltzTraP2, band interpolation and Boltzmann transport, 5 runs (14 atoms, 6 bands): from 3 s (125 irreducible k-points) to 30 s (1,963 irreducible k-points) on 4 vCPUs (AMD EPYC), summing to 48 s.", "BoltzTraP2, band interpolation and Boltzmann transport (14 atoms, 6 bands, 5,373 irreducible k-points): 1.9 min on 32 vCPUs (AMD EPYC).", "Together these used 5.1 vCPU-hours."]}}